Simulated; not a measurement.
{"formula": "Tb2Rh3Sn5", "space_group": "Cmc2_1", "property": "Mössbauer parameters", "of": {"nucleus": "119Sn"}, "method": {"name": "r²SCAN", "program": "our DFT code", "known_error": "In our tests its isomer shifts missed 27 measured ones by 0.12 mm/s on average, and its splittings were typically a quarter off, and too large for tin(II)."}, "notes": ["The parameters are for atoms at rest. Velocities are for the γ ray of 23.87 keV. The splitting has the sign of eQVzz, for the excited level's tabulated quadrupole moment Q of −132 mb (Stone, IAEA, INDC(NDS)-0833, 2021). A site's number counts its element's sites in the structure's order.", "The isomer shift is against CaSnO₃ or SnO₂, from the density at the nucleus by a straight line that is fitted to the measured shifts of 27 sites. How well it ranks similar crystals hasn't been tested. Any hyperfine field from the 4f moments of Tb is left out.", "Spin–orbit coupling is left out, which can move the gradients at and beside Sn. In our tests it moved some heavy elements' by next to nothing, and Bi's in Bi₂Se₃ by over half.", "Where the asymmetry is near 1, the signs and Vzz's axis say little.", "The remaining notes are on the crystal's structure and ground state.", "Tb is calculated as trivalent, with its 4f electrons held in the core, so their moment and levels are left out. Its PAW file is pslibrary's, regenerated with an added f projector that was set by agreement with VASP.", "The ground state's values with spin–orbit coupling are our DFT code's without it, plus the changes that VASP finds in r²SCAN, since our DFT code can't add it with our PAW files that hold 4f electrons in the core."], "values": {"sites": {"Sn1": {"isomer_shift_mm_per_s": 1.87, "quadrupole_splitting_mm_per_s": -1.78, "Vzz_1e21_V_per_m2": 21.4, "asymmetry": 0.09, "Vzz_axis": "at 85° to its shortest bond (to Rh)"}, "Sn2": {"isomer_shift_mm_per_s": 1.73, "quadrupole_splitting_mm_per_s": -0.6, "Vzz_1e21_V_per_m2": 7.23, "asymmetry": 0.22, "Vzz_axis": "towards a neighbouring Rh"}, "Sn3": {"isomer_shift_mm_per_s": 1.88, "quadrupole_splitting_mm_per_s": -1.03, "Vzz_1e21_V_per_m2": 12.2, "asymmetry": 0.35, "Vzz_axis": "at 88° to its shortest bond (to Rh)"}, "Sn4": {"isomer_shift_mm_per_s": 1.86, "quadrupole_splitting_mm_per_s": 1.02, "Vzz_1e21_V_per_m2": -10.9, "asymmetry": 0.92, "Vzz_axis": "at 24° to its shortest bond (to Rh)"}, "Sn5": {"isomer_shift_mm_per_s": 1.63, "quadrupole_splitting_mm_per_s": -0.52, "Vzz_1e21_V_per_m2": 6.24, "asymmetry": 0.17, "Vzz_axis": "along c (towards a neighbouring Rh)"}}, "mean_isomer_shift_mm_per_s": 1.79}, "structure": {"cell": {"a": 4.414, "b": 26.386, "c": 7.22}, "sites": [["Tb", "4a", 0, 0.0246, 0], ["Tb", "4a", 0, 0.3282, 0.0212], ["Rh", "4a", 0, 0.1064, 0.7457], ["Rh", "4a", 0, 0.2776, 0.529], ["Rh", "4a", 0, 0.4494, 0.7778], ["Sn", "4a", 0, 0.0962, 0.3754], ["Sn", "4a", 0, 0.2053, 0.8145], ["Sn", "4a", 0, 0.2101, 0.2417], ["Sn", "4a", 0, 0.3799, 0.4931], ["Sn", "4a", 0, 0.4525, 0.1615]], "relaxed_in": "r²SCAN", "starting_structure": "a calculated one from the Materials Project"}, "ground_state": {"method": "r²SCAN", "program": "our DFT code", "energy_above_hull_meV_per_atom": 0, "magnetic_order_without_4f_moments": "none"}, "notes_on_the_results": {"notes": ["By Löwdin's projections, Sn1's valence shell holds 1.36 s and 2.72 p electrons, of which the p orbital along the axis of Vzz holds 0.76 electrons, and the two across it 0.98 each on average; Sn3's valence shell holds 1.37 s and 2.68 p electrons, of which the p orbital along the axis of Vzz holds 0.81 electrons, and the two across it 0.94 each on average; Sn4's valence shell holds 1.41 s and 2.61 p electrons, of which the p orbital along the axis of Vzz holds 0.94 electrons, and the two across it 0.83 each on average. These counts move charge from anions to cations, so they compare only between sites with like neighbours, and to about 0.03 electron. In our tests such counts followed large changes of a gradient, but not always those of about 10%. In a few test crystals an s electron was worth about +3.6 mm/s of shift, and a p electron −0.4."]}, "run_times": {"this_property": ["Our DFT code, r²SCAN single point with electric field gradients, 2 runs (20 atoms): 46 s (288 k-points) and 82 s (450 k-points) on 16 vCPUs (AMD EPYC).", "Our DFT code, r²SCAN single point (20 atoms, 288 k-points): 62 s on 16 vCPUs (AMD EPYC).", "Together these used 51 vCPU-minutes."]}}